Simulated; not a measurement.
{"formula": "Ca2InBi2", "space_group": "P6_3/mmc", "property": "relaxed structure and formation energy", "method": {"name": "r²SCAN+rVV10", "program": "dft"}, "notes": ["The values with spin–orbit coupling rest on a further run, with no atom moved. All the others leave it out.", "The hull is built from a list of measured and predicted phases of these elements, in the same method. Most of those were relaxed by a learned potential and then loosely by DFT, which in a few left the potential's cell as it was.", "Without spin–orbit coupling, which lowers free atoms of Tl, Pb, Bi and Po, the cohesive energy is too high.", "The states at the Fermi level are averaged over about 0.1 eV.", "A label such as Bi1 counts that element's sites, in the structure's order.", "The formation energy is relative to fcc Ca, fcc In and rhombohedral Bi.", "Our list of phases has no other structure of this formula, so none was compared."], "structure": {"cell": {"a": 5.146, "c": 13.628}, "sites": [["Ca", "4f", "1/3", "2/3", 0.6003], ["In", "2b", 0, 0, 0.25], ["Bi", "2a", 0, 0, 0], ["Bi", "2c", "1/3", "2/3", 0.25]], "relaxed_in": "r²SCAN+rVV10", "before_relaxation": {"source": "a calculated one from the Alexandria database", "space_group": "P6_3/mmc", "cell": {"a": 5.281, "c": 13.313}, "sites": [["Ca", "4f", "1/3", "2/3", 0.6005], ["In", "2b", 0, 0, 0.25], ["Bi", "2a", 0, 0, 0], ["Bi", "2c", "1/3", "2/3", 0.25]]}}, "values": {"formation_energy_eV_per_atom": -0.687, "energy_above_hull_meV_per_atom": 108, "cohesive_energy_eV_per_atom": 3.12, "band_gap_eV": 0.0, "states_at_fermi_level_per_eV_per_atom": 0.44, "unenhanced_sommerfeld_coefficient_mJ_per_K2_per_mol_of_atoms": 1.04, "density_g_per_cm3": 6.51, "volume_Å3_per_atom": 31.26, "magnetic_order": "none", "formation_energy_with_spin_orbit_eV_per_atom": -0.681, "band_gap_with_spin_orbit_eV": 0.0, "states_at_fermi_level_with_spin_orbit_per_eV_per_atom": 0.46, "dimensions_of_bonding": 3, "is_polar": false, "nearest_neighbours_Å": {"In–Bi": 2.97, "Ca–Bi": 3.27}, "neighbours": {"Ca": "6 Bi (3 at 3.27 and 3 at 3.60 Å), 3 In at 3.60 Å and 4 Ca (3 at 4.04 and 1 at 4.08 Å)", "In": "5 Bi (3 at 2.97 and 2 at 3.41 Å) and 6 Ca at 3.60 Å", "Bi1": "6 Ca at 3.27 Å and 2 In at 3.41 Å", "Bi2": "3 In at 2.97 Å and 6 Ca at 3.60 Å"}, "lowest_mixture_of_other_formulas": [{"formula": "Ca5In2Bi6", "space_group": "Pbam", "share_of_atoms": 0.722, "formation_energy_eV_per_atom": -0.781, "structure_is_by_analogy": true}, {"formula": "Ca11InBi9", "space_group": "Iba2", "share_of_atoms": 0.156, "formation_energy_eV_per_atom": -1.014, "structure_is_by_analogy": true}, {"formula": "CaIn2", "space_group": "P6_3/mmc", "share_of_atoms": 0.122, "formation_energy_eV_per_atom": -0.596, "structure_is_from": "the Materials Project"}], "energy_above_that_mixture_meV_per_atom": 108}, "notes_on_the_results": {"notes": ["DFT reaches this structure both by itself and after a learned potential has taken the relaxation's first steps. No distortion of lower symmetry was looked for, except any that an order of spins or orbitals brings, so the crystal may be unstable against one.", "No moments survive from a start with parallel spins."], "on_the_method": {"known_error": "On compounds with a large volume per atom in our tests, it missed measured formation enthalpies by 0.06 eV per atom and volumes by 1.7% on average. Its competing phases and elements may have used any of our builds. Put on one zero, their energies agreed within 0.13 meV per atom in nine of ten, but about one magnetic run in fifty ended in another state."}}, "run_times": {"relaxation_and_ground_state": ["The learned potential PET-MAD, first guess at the structure, which DFT may not use (10 atoms): 12 s on 4 vCPUs (Intel Xeon).", "r²SCAN+rVV10 single point, 5 runs (10 atoms): from 9 s (50 k-points, spin-polarised) to 20 s (147 k-points, spin-polarised, light settings) on 4 vCPUs, summing to 66 s.", "r²SCAN+rVV10 relaxation, 3 runs (10 atoms): from 5 s (147 k-points, 5 steps) to 13 s (400 k-points, 5 steps) on 16 vCPUs, summing to 28 s.", "r²SCAN+rVV10 relaxation, 2 runs (10 atoms): 15 s (54 k-points, 4 steps) and 17 s (50 k-points, 7 steps) on 4 vCPUs.", "r²SCAN+rVV10 single point with band energies (10 atoms, 192 k-points, bands at 87 k-points): 7 s on 16 vCPUs (AMD EPYC).", "r²SCAN+rVV10 single point with density of states (10 atoms, 108 k-points, 864-point k-mesh for the density of states): 9 s on 16 vCPUs (Intel Xeon).", "r²SCAN+rVV10+SOC single point with density of states (10 atoms, 108 k-points, 864-point k-mesh for the density of states): 28 s on 16 vCPUs (Intel Xeon).", "Together these used 27 vCPU-minutes."]}}